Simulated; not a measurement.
{"formula": "NiScON", "space_group": "P4/mmm", "property": "surface energy and band edges", "of": {"face": "(0 0 1)", "terminations": ["ScN, with NiO at 2.12 Å beneath it as cut", "NiO, with ScN at 2.12 Å beneath it as cut"]}, "method": {"name": "r²SCAN on a slab, with HSE06 for the band edges that are marked so", "program": "dft", "known_error": "Magnets with a gap are untested, and on ten faces of other crystals ionisation energies were on average 0.8 eV too low in r²SCAN and 0.4 eV off in HSE06, and up to 1.7 and 1.1 too low."}, "notes": ["The slab was started in the crystal's magnetic order, and no other was tried at the face.", "The band edges are the crystal's own, and leave out the face's states in the gap, which either side may hold.", "The moments are sizes, for each element's outermost atoms, however deep those lie. Each is within a sphere whose radius is about 0.4 of its atom's shortest bond, so a change in that bond at the face changes the value by that alone.", "The cut breaks 10.4 Ni–N (2.12 Å) and 10.4 Sc–O (2.12 Å) bonds per nm², for the two new faces together.", "The slab's two sides differ, so its energy and stress are their means, and any pair of numbers is in the order of the terminations.", "The slab's atoms weren't shaken in DFT, so any distortion that orders the orbitals at the face may have been missed. In our tests with a U on six faces whose ions have a choice of orbitals, shaking lowered two surface energies, by 12 and 23%.", "The slab is bare and stoichiometric. A learned potential (PET-OMat) chose its cut and starting positions, from which r²SCAN relaxed it, with its middle held. A reconstruction may have been missed.", "The remaining notes are on the crystal's structure and ground state.", "r²SCAN can choose the wrong magnetic order, or give one to a crystal that really has none."], "caution": "The crystal's structure or ground state is in some doubt; see the notes after the results.", "values": {"mean_surface_energy_J_per_m2": 1.44, "ionisation_energy_eV": [3.53, 4.17], "electron_affinity_eV": [2.86, 3.5], "ionisation_energy_hse06_eV": [4.19, 4.44], "electron_affinity_hse06_eV": [2.11, 2.37], "filled_surface_states_above_valence_top_eV": 0.17, "empty_surface_states_below_conduction_bottom_eV": 0.11, "mean_tensile_surface_stress_averaged_over_directions_N_per_m": 3.5, "outer_atoms_move_out_from_slab_middle_A": [{"Sc": -0.06, "N": -0.01}, {"Ni": -0.08, "O": 0.01}], "moment_within_spheres_of_topmost_atoms_μB": [{"Ni": 1.49}, {"Ni": 1.51}], "their_moment_within_spheres_in_the_crystal_μB": [{"Ni": 1.51}, {"Ni": 1.51}]}, "structure": {"cell": {"a": 3.103, "c": 4.241}, "sites": [["Ni", "1a", 0, 0, 0], ["Sc", "1d", 0.5, 0.5, 0.5], ["O", "1c", 0.5, 0.5, 0], ["N", "1b", 0, 0, 0.5]], "relaxed_in": "r²SCAN", "starting_structure": "a calculated one from the Open Quantum Materials Database", "slab": {"atoms": 40, "thickness_A": 21.2, "surface_cell": {"a": 3.1, "b": 6.21, "gamma": 90.0}}}, "ground_state": {"method": "r²SCAN", "program": "dft", "energy_above_hull_meV_per_atom": 252, "magnetic_order": "antiferromagnetic"}, "notes_on_the_results": {"notes": ["The remaining notes are on the crystal's structure and ground state.", "Without a U, the gap in r²SCAN of a compound with moments on an open d shell can be several times too narrow."]}, "run_times": {"this_property": ["The learned potential PET-OMat, first guess at the structure, which DFT may not use (8 atoms): 7 s on 4 vCPUs (AMD EPYC).", "The learned potential PET-OMat, screening and relaxations of candidate slabs, 4 runs (at most 96 atoms): from 27 s (1 face) to 1.7 min (12 faces) on 16 vCPUs (AMD EPYC), summing to 3.4 min.", "r²SCAN relaxation in a fixed cell, 7 runs (spin-polarised, cell with vacuum): from 28 s (24 atoms, 32 k-points, 4 steps) to 4.9 min (88 atoms, 30 k-points, 5 steps) on 16 vCPUs (AMD EPYC), summing to 12 min.", "r²SCAN single point, 13 runs (spin-polarised): from 15 s (40 atoms, 9 k-points, cell with vacuum) to 11 min (96 atoms, 56 k-points, cell with vacuum) on 16 vCPUs (AMD EPYC), summing to 33 min.", "r²SCAN single point, 4 runs (spin-polarised): from 17 s (8 atoms, 400 k-points) to 40 s (8 atoms, 500 k-points) on 4 vCPUs (AMD EPYC), summing to 1.9 min.", "r²SCAN single point with band energies, 3 runs (spin-polarised, cell with vacuum): from 53 s (40 atoms, 50 k-points, bands at 28 k-points) to 7.2 min (88 atoms, 63 k-points, bands at 20 k-points) on 16 vCPUs (AMD EPYC), summing to 9.5 min.", "r²SCAN single point with band energies, 2 runs (8 atoms, bands at 1 k-point, spin-polarised): 9 s (105 k-points) and 13 s (250 k-points) on 4 vCPUs (AMD EPYC).", "HSE06 single point with band energies (8 atoms, 105 k-points, bands at 2 k-points, spin-polarised): 14 s on 16 vCPUs (AMD EPYC).", "HSE06 single point, 3 runs (spin-polarised, cell with vacuum): from 84 s (24 atoms, 18 k-points) to 12 min (56 atoms, 12 k-points) on 16 vCPUs (AMD EPYC), summing to 16 min.", "Together these used 20 vCPU-hours.", "These runs were for 4 cuts of its faces together."]}}